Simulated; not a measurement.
{"title": "Diffusion of Cu through Ta₂N, by Ta vacancies", "series": ["Cu in conducting nitrides, on a metal's site", "Guests in Ta₂N, on the Ta site"], "method": "Plane-wave PAW DFT in our DFT code, in a neutral periodic cell of the ideal crystal, of fixed size, at 0 K, with no zero-point energy or spin–orbit coupling. The learned potential PET-OMat-S 1.0 proposed starting structures, and gives none of the values. r²SCAN relaxed them with quicker settings: a 2×2×2 k-mesh, a smearing of 0.2 eV, coarser grids, larger cores for a host's late metals, and plane waves that fade out around 390 eV. r²SCAN's energies are single points at those structures, on a 6×6×6 mesh (interpolated from a coarser one) with that cutoff at 510 eV and a search for lower electronic and magnetic states, and are extrapolated from a smearing of 0.1 eV to none. PBEsol, RPBE and optB86b-vdW gave single points on the coarse mesh, with spin only where r²SCAN has moments and with those structures stretched to each one's own lattice, and take r²SCAN's correction for the mesh. HSE06 did likewise at r²SCAN's lattice, for r²SCAN's lowest form and highest saddle alone, though a hybrid on so coarse a mesh is unreliable in a conductor. Tantalum has 13 valence electrons.", "search": "The potential found 23 forms and tried 97 paths between them. r²SCAN then made 20 relaxations, screened the saddles that could matter by single points, and made 12 climbing-image elastic bands, from bent starts. No saddle's vibrations were calculated. The search allows one vacancy, within 5.5 Å of the guest, and at most one host atom on a wrong site, so it leaves out clusters of vacancies. This is diffusion through the perfect lattice, while in a real film grain boundaries are often much faster.", "definitions": "The migration barrier is the highest saddle of the lowest path found on which the guest can travel without end, over the defect's lowest form. The pair has to travel as a whole, so the vacancy must also get round the guest, or leave it and come back. A binding energy is positive where the two attract. The activation energies are the highest saddle over the lone guest on its site, with and without the cost of making the vacancy, and hold at low temperature while few guests are paired. But where a vacancy costs less than the binding energy, most guests on these sites are paired in equilibrium, so the one with equilibrium vacancies counts from the pair, and equals the migration barrier. Clusters aren't allowed for. A guest that prefers another sort of site has to pay that difference too. A removed host atom goes to a reservoir at either of two limits. Each is where the host meets that pure element (body-centred cubic Ta; N₂ gas) or, if that comes first, where the other element's vacancies cost nothing. Each method has its own limits, which are named as in r²SCAN. These are outer bounds, which ignore antisites, the host's other compounds and any that the guest would form. A relaxation volume is by how much the defect would swell the crystal at a fixed shape (which the bulk modulus also assumes), and directions are on the conventional cell's three axes.", "known_errors": "Against measurements, the main method's activation energies with equilibrium vacancies, taken at a pure element's chemical potential or midway between the two and not at these records' narrower limits, were 51% off on average (2.25 eV, and at worst 101% too high, for Mo in MoSi₂) for 10 cases in TiC, ZrC, NbC, NiAl, MoSi₂, TiSi₂, CoSi₂ and TiN, and 9 were too high. That misses our mark for the values. The other functionals erred alike. The cell's size and the search's limits explain a part. The rest, which wasn't tested, is probably that real samples are off stoichiometry, and diffuse by clusters of defects or along boundaries. So diffusion in a real film may be many decades faster. The barrier wasn't checked apart from the other terms. In tests, a final mesh 1.6 times as dense moved 9 barriers by 0.01 eV on average (0.4% of their size, and 0.03 eV at most), and 21 vacancies' formation energies by 0.03 eV on average (1.4% of their size, and 0.13 eV at most). Cells of twice the size moved 14 barriers by 0.09 eV on average (3.0% of their size, and 0.39 eV at most), and 12 vacancies' formation energies by 0.07 eV on average (2.3% of their size, and 0.29 eV at most). VASP in our DFT code's place moved 7 barriers by 0.01 eV on average (0.3% of their size, and 0.02 eV at most), and 4 vacancies' formation energies by 0.01 eV on average (0.3% of their size, and 0.02 eV at most). The search can miss a lower path or form. Of 53 routes that a test searched again, twice as hard and with other potentials, 4 ended with a saddle or a resting form over 0.1 eV lower, and 2 with one that much higher, by up to 23% of the barrier. Binding energies are less sure in proportion. The denser mesh moved 7 of them by 0.03 eV on average (9% of their size, and 0.06 eV at most), and the larger cells moved 10 by 0.04 eV (10%, and 0.14 eV at most).", "host": {"name": "Ta₂N", "structure": "ε-Fe₂N type, a hexagonal metal with half its octahedral holes filled", "space_group": "P-31m (162)", "r²SCAN lattice constants, Å": [5.29, 5.29, 4.931], "r²SCAN bulk modulus, GPa": 298, "supercell": "108 sites, at least 11.67 Å from their images", "formation energy, eV per atom": {"r²SCAN": -1.03, "PBEsol": -1.06, "RPBE": -0.78, "optB86b-vdW": -1.03}, "r²SCAN mean Bader charges, e": {"Ta": 0.93, "N": -1.86}, "r²SCAN chemical potentials, in eV from the pure elements'": {"Ta-rich": {"Ta": 0.0, "N": -3.09}, "N-rich": {"Ta": -1.54, "N": 0.0}}}, "values": {"migration barrier, eV": {"r²SCAN": 3.28, "PBEsol": 3.28, "RPBE": 3.16, "optB86b-vdW": 3.21, "HSE06": 3.47}, "vacancy's formation energy, eV": {"against pure Ta": {"r²SCAN": 2.55, "PBEsol": 2.77, "RPBE": 2.24, "optB86b-vdW": 2.67}, "Ta-rich": {"r²SCAN": 2.55, "PBEsol": 2.77, "RPBE": 2.24, "optB86b-vdW": 2.67}, "N-rich": {"r²SCAN": 1.0, "PBEsol": 1.18, "RPBE": 1.06, "optB86b-vdW": 1.12}}, "activation energy with equilibrium vacancies, eV": {"Ta-rich": {"r²SCAN": 5.71, "PBEsol": 5.92, "RPBE": 5.28, "optB86b-vdW": 5.73}, "N-rich": {"r²SCAN": 4.17, "PBEsol": 4.33, "RPBE": 4.1, "optB86b-vdW": 4.18}}, "binding energy of the lowest pair, eV": {"r²SCAN": 0.11, "PBEsol": 0.13, "RPBE": 0.13, "optB86b-vdW": 0.14}, "activation energy at a fixed concentration of vacancies, eV": {"r²SCAN": 3.17, "PBEsol": 3.15, "RPBE": 3.04, "optB86b-vdW": 3.06}, "r²SCAN binding energy of a pair 4.93 Å apart, partly with the quicker settings, eV": 0.0, "the path's highest hop that moves the guest": {"in which": "an atom of Ta moves 2.81 Å and the guest moves 1.37 Å", "its top over the lowest pair, eV": {"r²SCAN": 3.15, "PBEsol": 3.23, "RPBE": 2.99, "optB86b-vdW": 3.1}}, "directions": "That barrier is for travel within the (0 0 1) plane or any equivalent. A vacancy that goes further than 5.5 Å from the guest wasn't tried, and might open more directions at that barrier.", "migration barrier in all three dimensions (an upper bound), eV": {"r²SCAN": 3.48, "PBEsol": 3.4, "RPBE": 3.31, "optB86b-vdW": 3.33}, "agreement": "r²SCAN, PBEsol, RPBE and optB86b-vdW put the migration barrier from 3.16 to 3.28 eV, a spread of 4% of r²SCAN's value."}, "rates": {"about": "Each is log₁₀ of a rate in s⁻¹, as ν exp(−E/kT) with that functional's energy. ν is 3 THz, the frequency in a sine-shaped well of the limiting hop's r²SCAN height, length and mass. That leaves out the entropy and the number of equivalent hops, which can add two or more decades, and an error of 0.1 eV is 0.75 decades at 400 °C.", "one pair's passages over the highest saddle": {"100 °C": {"r²SCAN": -31.8, "PBEsol": -31.8, "RPBE": -30.2, "optB86b-vdW": -30.8}, "400 °C": {"r²SCAN": -12.1, "PBEsol": -12.1, "RPBE": -11.2, "optB86b-vdW": -11.5}, "800 °C": {"r²SCAN": -2.9, "PBEsol": -2.9, "RPBE": -2.4, "optB86b-vdW": -2.6}}}, "the lowest form, in r²SCAN": {"form": "The guest is on a site of Ta, 0.36 Å from its centre. Empty site: Ta (2.6 Å from the guest).", "guest's nearest atoms' distances, Å": {"N": [2.19, 2.37, 2.37], "Ta": [2.78, 2.78]}, "guest's Bader charge, e": 0.01, "guest's Bader volume, Å³": 14.5, "guest's moment, μB": 0.0, "relaxation volume, Å³": -6.2, "atoms around the guest (x y z from it, Å)": "N 1.97 0.00 0.96; N -0.73 -1.57 -1.62; N -0.73 1.57 -1.62; Ta 1.00 -1.51 2.10; Ta 1.00 1.51 2.10; Ta -2.43 -1.48 -0.29; Ta -2.43 1.48 -0.29; Ta 0.14 -3.00 -0.31; Ta 0.14 3.00 -0.31; Ta 2.77 -1.50 -0.30; Ta 2.77 1.51 -0.30; Ta -1.58 0.00 -2.76; Ta 1.00 -1.53 -2.83; Ta 1.00 1.54 -2.83; N -3.36 0.00 0.89"}, "the highest saddle, in r²SCAN": {"on a hop in which": "an atom of Ta moves 3.0 Å", "that atom's nearest atoms' distances, Å": {"N": [2.08, 2.13, 2.46], "Ta": [2.62, 2.69], "Cu": [2.65]}, "guest's nearest atoms' distances, Å": {"N": [2.11, 2.4, 2.61], "Ta": [2.62, 2.64, 2.65, 2.68, 2.74]}, "guest's Bader charge, e": -0.25, "guest's Bader volume, Å³": 12.9, "guest's moment, μB": 0.0, "relaxation volume, Å³": -2.9, "atoms around the guest (x y z from it, Å)": "N -0.56 1.22 -1.62; N 2.16 -0.40 0.98; N -0.42 -2.03 -1.58; Ta -2.32 1.17 -0.37; Ta -1.48 -0.37 2.16; Ta 1.68 -2.03 -0.31; Ta 1.21 1.17 2.08; Ta 0.33 2.69 -0.35; Ta -2.13 -1.92 -0.37; Ta 2.92 1.06 -0.32; Ta -1.40 -0.37 -2.77; Ta 1.24 -1.80 2.26; Ta 1.18 1.11 -2.83; N -3.16 -0.39 0.84"}, "path": {"about": "Energies here are r²SCAN's with the quicker settings, over form A, which is the lowest with the final ones. These hops can be repeated without end, and each round advances the guest by 2.65 Å along [1 1 0] on average.", "forms": {"A": {"energy, eV": 0.0, "form": "The guest is on a site of Ta, 0.36 Å from its centre. Empty site: Ta (2.6 Å from the guest)."}, "B": {"energy, eV": 0.23, "form": "The guest is on a site of Ta, 0.37 Å from its centre. Empty site: Ta (2.8 Å from the guest)."}, "C": {"energy, eV": 0.21, "form": "The guest is on a site of Ta, 0.68 Å from its centre. Empty site: Ta (2.5 Å from the guest)."}, "D": {"energy, eV": 0.4, "form": "The guest is on a site of Ta, 0.36 Å from its centre. Empty site: Ta (3.2 Å from the guest)."}, "E": {"energy, eV": 0.12, "form": "The guest lies off the sites, 1.56 Å from the nearest. Empty sites: Ta (1.6 Å from the guest), Ta (1.6 Å from the guest)."}}, "hops": [{"from": "A", "to": "B", "in which": "an atom of Ta moves 2.91 Å", "top, eV": 3.13}, {"from": "B", "to": "C", "in which": "the guest moves 2.16 Å", "top, eV": 0.35}, {"from": "C", "to": "D", "in which": "an atom of Ta moves 3.0 Å", "top, eV": 3.29}, {"from": "D", "to": "E", "in which": "an atom of Ta moves 2.81 Å and the guest moves 1.37 Å", "top, eV": 3.18}, {"from": "E", "to": "D", "in which": "an atom of Ta moves 2.81 Å and the guest moves 1.37 Å", "top, eV": 3.18}, {"from": "D", "to": "C", "in which": "an atom of Ta moves 3.0 Å", "top, eV": 3.29}, {"from": "C", "to": "B", "in which": "the guest moves 2.16 Å", "top, eV": 0.35}, {"from": "B", "to": "A", "in which": "an atom of Ta moves 2.91 Å", "top, eV": 3.13}, {"from": "A", "to": "A", "in which": "the guest moves 2.29 Å", "top, eV": 0.6}]}, "run_times": ["r²SCAN relaxation of the perfect supercell, in our DFT code (108 atoms): 62 s on 16 vCPUs (AMD EPYC).", "r²SCAN single points at the full cutoff, on the fine mesh with a search for lower electronic states, and on the coarse mesh, in our DFT code, 11 runs (107 to 108 atoms): 346 to 631 s each on 32 vCPUs (AMD EPYC, Intel Xeon).", "single points in PBEsol, RPBE, optB86b-vdW, in our DFT code, 4 runs (107 to 108 atoms): 112 to 1,133 s each on 8 vCPUs (AMD EPYC).", "relaxations of a reference crystal or molecule in each functional, in our DFT code, 8 runs (1 to 9 atoms): 5 to 60 s each on 8 vCPUs (AMD EPYC).", "a search for forms and paths with the learned potential PET-OMat-S 1.0, which only proposes structures (107 atoms): 593 s on 8 vCPUs (Intel Xeon).", "a stretch of the search for the lowest path, which is many r²SCAN relaxations and elastic bands, in our DFT code, 2 runs (107 atoms): 1,998 to 2,714 s each on 16 vCPUs (AMD EPYC).", "single points in HSE06, in our DFT code (107 atoms): 62 s on one H200.", "a search for single sites' forms with the learned potential PET-OMat-S 1.0, which only proposes structures, 2 runs (107 to 108 atoms): 115 to 506 s each on 4 vCPUs (AMD EPYC).", "r²SCAN relaxations of one site, in our DFT code, 2 runs (107 to 108 atoms): 88 to 264 s each on 8 vCPUs (AMD EPYC)."]}